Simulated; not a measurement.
{"formula": "Sm2Mn3Sb4S12", "space_group": "P-1", "property": "the paramagnet's gap, local moments and mass enhancement, from its d electrons' repulsion", "method": {"name": "DFT+DMFT, starting from the crystal as relaxed in r²SCAN", "program": "w2dynamics 1.1.5; Quantum ESPRESSO 7.5; TRIQS 4.0.2", "settings": {"double_counting": "following", "bands": "pbesol", "kelvin": 600, "anion_u": true}, "run_in": "PBEsol+DMFT at 600 K", "by_quantity": ["band gap: PBEsol+DMFT at 600 K, paramagnetic"], "in_general": "Dynamical mean-field theory solves open d shells' density–density repulsion by quantum Monte Carlo, without magnetic order, spin–orbit coupling or correlations between atoms. It starts from DFT, with a fixed U lowering anions' p levels. U is from linear response (±0.5 eV), and J 70% of the atom's. Gaps are mostly within 1 eV of measurement (Fe₂O₃'s is nearly doubled), γ within about threefold. Some Mott insulators stay metallic. This calculation starts from PBEsol's bands. In our tests, whose pseudopotentials kept their model core charges, its gaps on r²SCAN's and PBEsol's bands differed by up to about 0.8 eV, either way. On r²SCAN's bands with those pseudopotentials, over a third of the high-spin oxides of Mn, Fe and Co didn't settle, and so got no values. On PBEsol's, the fluoride MnF₂'s gap is 2 to 4 eV too narrow. Quantum ESPRESSO gives the bands and U. TRIQS gives the orbitals and lattice sums, and w2dynamics the Monte Carlo, which TRIQS repeats. Our own scripts run the loop, fit the self-energy, and derive gaps, masses and γ.", "caveats": ["A broad band may give none, though it holds many states. The gap is found from a self-energy that is continued from imaginary frequencies, so gaps that differ by under about 0.4 eV may differ only by noise.", "Hund's coupling, the double counting and the use of a U on anions were chosen here to suit measured gaps, masses and heat capacities, perhaps including this crystal's.", "Our PAW files hold the 4f electrons of Sm in the core, as those of a trivalent ion, so its 4f moments and levels are left out unless a method treats that shell by name."]}, "caution": "Some of these results are doubtful; see the notes after them.", "values": {"paramagnet's_state_by_DMFT_(insulator_semimetal_bad_metal_damped_metal_or_Fermi_liquid)": "insulator", "paramagnet's_gap_by_DMFT_in_eV": 1.2, "magnetic_ions'_share_of_the_states_at_the_poorer_edge_of_the_gap_by_DMFT_taken_as_0_if_there_is_no_gap_or_a_wide_band_sets_it_in_%": 1, "mass_enhancement_by_DMFT": null, "electronic_heat_capacity_coefficient_γ_by_DMFT_per_formula_unit_in_mJ/(mol_K²)": null, "paramagnet's_largest_lasting_local_moment_along_one_axis_by_DMFT_in_μB": 4.8, "largest_instantaneous_local_moment_along_one_axis_by_DMFT_in_μB": 4.79}, "structure": {"cell": {"a": 3.877, "b": 10.202, "c": 12.133, "alpha": 93.6, "beta": 98.51, "gamma": 100.7}, "sites": [["Sm", "2i", 0.1135, 0.3455, 0.8622], ["Mn", "1a", 0, 0, 0], ["Mn", "2i", 0.2229, 0.9937, 0.3822], ["Sb", "2i", 0.2829, 0.7349, 0.8201], ["Sb", "2i", 0.493, 0.3351, 0.5523], ["S", "2i", 0.0832, 0.4712, 0.6526], ["S", "2i", 0.1373, 0.0857, 0.1964], ["S", "2i", 0.187, 0.862, 0.544], ["S", "2i", 0.2677, 0.443, 0.1018], ["S", "2i", 0.4174, 0.8187, 0.024], ["S", "2i", 0.478, 0.1967, 0.7123]], "relaxed_in": "r²SCAN", "starting_structure": "a measured one from the Crystallography Open Database"}, "notes_on_the_results": {"notes": ["The paramagnet is an insulator, with a gap of 1.2 eV, where the bands have none. In their nearest 0.5 eV, the main bodies of states are 6% Mn1 d and 13% Mn2 d on the filled side and 0% Mn1 d and 1% Mn2 d on the empty one. They begin 0.2 eV further apart than the gap's edges, so the few states that set it may be of another kind.", "Mn1's d shell holds 5.11 electrons with its share of the bonds (5.81 in the bands), and that number fluctuates by ±0.44. Electrons in each orbital (x lies along a, and z at right angles to a and b): t₂g 1.00; t₂g (dx²−y²) 1.00; t₂g (dxz) 1.01; eg (dxy) 1.04; eg (dz²) 1.06.", "Mn1's moment is 4.79 μB at any instant, as a root mean square along one axis, and 4.77 μB of that lasts rather than being screened. Its d states peak at about −2.8, −1.6 and +3.7 eV from the middle of the gap.", "Mn2's d shell holds 5.12 electrons with its share of the bonds (5.76 in the bands), and that number fluctuates by ±0.45. Electrons in each orbital (x lies along a, and z at right angles to a and b): t₂g 1.01; t₂g 1.01; t₂g (dx²−y²) 1.01; eg 1.04; eg 1.06.", "Mn2's moment is 4.78 μB at any instant, as a root mean square along one axis, and 4.75 μB of that lasts rather than being screened. Its d states peak at about −2.9 and +3.5 eV from the middle of the gap. Peaks that lie over 1 eV away are rough, and may merge. A broad band may give none, though it holds many states. The gap is found from a self-energy that is continued from imaginary frequencies, so gaps that differ by under about 0.4 eV may differ only by noise."], "on_the_method": {"caveats": ["In their nearest 0.5 eV, the main bodies of states are 6% Mn1 d and 13% Mn2 d on the filled side and 0% Mn1 d and 1% Mn2 d on the empty one. They begin 0.2 eV further apart than the gap's edges, so the few states that set it may be of another kind."]}}, "run_times": {"this_calculation": ["Quantum ESPRESSO, DFPT@PBEsol linear-response Hubbard U with its ground state (21 atoms, 2 perturbed atoms, coarse k- and q-meshes): 29 min on 16 vCPUs (AMD EPYC)."]}}